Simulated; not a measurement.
{"formula": "Au5GaSb", "space_group": "P4/mmm", "property": "Mössbauer parameters", "of": {"nucleus": "121Sb"}, "method": {"name": "r²SCAN", "program": "dft", "known_error": "In our tests its isomer shifts missed 16 measured ones by 0.5 mm/s on average, and its quadrupole couplings missed 83 measured ones of various elements, three of them Sb's, by 10% in the median."}, "notes": ["The parameters are for atoms at rest. Velocities are for the γ ray of 37.13 keV. The coupling is eQVzz, for the ground level's tabulated quadrupole moment Q of −543 mb (Stone, IAEA, INDC(NDS)-0833, 2021).", "The isomer shift is against InSb, from the density at the nucleus by a straight line that is fitted to the measured shifts of 16 sites. In our tests that line put InSb itself at +0.47 mm/s, and not at zero. How well it ranks similar crystals hasn't been tested.", "Spin–orbit coupling is left out, which can move the gradients at and beside Au and Sb. In our tests it moved some heavy elements' by next to nothing, and Bi's in Bi₂Se₃ by over half."], "structure": {"cell": {"a": 4.084, "c": 8.215}, "sites": [["Au", "1a", 0, 0, 0], ["Au", "4i", 0, 0.5, 0.2503], ["Ga", "1c", 0.5, 0.5, 0], ["Sb", "1b", 0, 0, 0.5]], "relaxed_in": "r²SCAN", "starting_structure": "a calculated one from the Alexandria database"}, "values": {"sites": {"Sb": {"isomer_shift_mm_per_s": -2.56, "quadrupole_coupling_mm_per_s": -4.7, "Vzz_1e21_V_per_m2": 10.7, "asymmetry": 0, "Vzz_axis": "along c"}}}, "ground_state": {"method": "r²SCAN", "program": "dft", "energy_above_hull_meV_per_atom": 109, "magnetic_order": "none"}, "notes_on_the_results": {"notes": ["By Löwdin's projections, Sb's valence shell holds 1.86 s and 3.45 p electrons, of which the p orbital along the axis of Vzz holds 1.10 electrons, and the two across it 1.18 each on average. These counts move charge from anions to cations, so they compare only between sites with like neighbours, and to about 0.03 electron. In our tests an imbalance of under 0.2 electron followed the gradient poorly. In a few test crystals an s electron was worth about −19 mm/s of shift, and a p electron +1."]}, "run_times": {"this_property": ["r²SCAN single point with electric field gradients (7 atoms, 2,744 k-points): 9 s on 16 vCPUs (AMD EPYC).", "r²SCAN single point with electric field gradients (7 atoms, 1,352 k-points): 20 s on 4 vCPUs (AMD EPYC).", "r²SCAN single point (7 atoms, 648 k-points): 17 s on 4 vCPUs (AMD EPYC).", "Together these used 4.9 vCPU-minutes."]}}